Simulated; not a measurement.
{"reaction": "[Ga(tBu)3]2 → 2 Ga(tBu)3", "what": "Splitting the dimer of tris(tert-butyl)gallium, in the gas", "ligands": {"tBu": "tert-butyl"}, "about": "Each species is calculated as one uncharged molecule in vacuum, in its lowest form found, whatever its form in a real solid, liquid or vapour. Molecules are chosen to fill series, and some have never been made.", "series": ["Splitting the dimer of M(tBu)3, in the gas", "Splitting the dimer of GaZ3, in the gas"], "method": {"program": "The DFT code, in Gaussian basis sets, with all electrons and scalar relativity (X2C).", "structures": "Shapes, conformers and spins were searched with the learned potential OrbMol-v2. The lowest few of each spin were then relaxed in PBE0-D3(BJ), which also gave the harmonic vibrations. That used x2c-TZVPPall on C and H, and the energies' basis on other atoms.", "energies": "Single points on those structures, each with a search for lower electronic states, in x2c-TZVPPall (quadruple zeta from K on) with added diffuse functions, and with no counterpoise correction. Open shells are unrestricted, and so is a singlet where that lowers it. Each species has the spin that is lowest in ωB97M-V, which is the main method. ωB97M(2) is a double hybrid.", "thermal_terms": "An ideal gas at 1 bar, of rigid rotors with PBE0-D3(BJ)'s unscaled harmonic vibrations. The entropy of modes under about 100 cm⁻¹ is damped by Grimme's formula. Only one conformer counts, so entropies and free energies of floppy molecules are rough. All the methods share these terms, and the spin–orbit shift.", "charges_and_bond_orders": "Intrinsic charges and spin populations come from the DFT code's own form of intrinsic atomic orbitals, and bond orders are Wiberg–Mayer indices in similar orbitals.", "spin_orbit_coupling": "Only degenerate radicals' first-order lowering is counted, from their PBE0 orbitals, or for a free atom from the DFT code's built-in PBE atom."}, "check_against_measurements": "On 20 measured enthalpies of splitting dimers (halides of Li, Na, K, Al, Ga, In, Sn and Fe, and Al2Me6), ωB97M-V is off by a mean of 5 kJ/mol (3.1%), and passes the marks that were set beforehand. Its changes between like molecules are 14% off, and 28 of the 28 clear ones have the right sign. The other methods' mean errors are PBE0-D3(BJ) 3.7%, r²SCAN-D4 3.7%, ωB97M(2) 2.9%, CCSD(T) 1.5% on 12. CCSD(T)'s leaves out 2 cases with a free Cu atom or opposed spins, withheld by a rule made after this check showed that such values can be far off.", "check_of_the_search": "Of 139 random reactions that were searched again, with 2.5 times the effort and other random starts, 0 of 263 species and 2 of 32 saddles came out over 4 kJ/mol lower. The largest fall in a barrier was 41 kJ/mol (13%). The reaction enthalpies moved by a mean of 0.1 kJ/mol (0.04%). That leaves out 1 whose repeat hadn't ended.", "products_less_reactants": {"enthalpy_at_298_K_kJ_per_mol": {"ωB97M-V": 40.9, "PBE0-D3(BJ)": 37.1, "r²SCAN-D4": 36.3, "ωB97M(2)": 34.9}, "agreement": "The 4 values agree on its sign. They span 6 kJ/mol, or 15% of ωB97M-V's.", "its_parts_kJ_per_mol": {"ωB97M-V electronic energy": 46.1, "spin–orbit shift": 0.0, "PBE0-D3(BJ) zero-point energy": -2.8, "heating to 298 K": -2.3}, "PBE0-D3(BJ)_entropy_at_298_K_J_per_mol_K": 190, "ωB97M-V_Gibbs_energy_at_1_bar_kJ_per_mol": {"298 K": -16, "500 K": -58, "700 K": -100}, "D3(BJ)_dispersion's_part_of_PBE0's_value_kJ_per_mol": 44.5}, "ceilings_on_the_rate": {"method": "A rough ceiling, as no path was searched: the equilibrium constant, times the rate at which the two products would rejoin if every collision of hard spheres 5 Å across did so, and at most kT/h. A barrier to rejoining, a change of spin or the need to line up makes the real rate lower, perhaps by powers of ten. It's the forward rate alone, in the high-pressure limit, so a small molecule at a reactor's pressure can be far slower, and a surface far faster. The rates aren't checked against measurements, and an error of 10 kJ/mol changes one 8-fold at 300 °C. The methods share their entropies, whose error can be tenfold too, and isn't in the spread.", "200 °C": "In every method it's at the cap that kT/h sets, 10^13.0 per s, so the energies don't limit it.", "300 °C": "In every method it's at the cap that kT/h sets, 10^13.1 per s, so the energies don't limit it.", "400 °C": "In every method it's at the cap that kT/h sets, 10^13.1 per s, so the energies don't limit it."}, "species": [{"species": "[Ga(tBu)3]2", "name": "tris(tert-butyl)gallium dimer", "formula": "C24H54Ga2", "spin": "singlet", "starts_relaxed": {"by the learned potential": 72, "by DFT, until clearly higher": 3}, "in_PBE0-D3(BJ)": {"bonds_to_the_centre": [{"ligand": "tBu", "count": 4, "distances_Å": {"Ga–C": 2.023}, "bond_order": 0.8, "relaxed_force_constant_N_per_m": 181, "ligand's_intrinsic_charge_e": -0.23}, {"ligand": "tBu", "count": 2, "distances_Å": {"Ga–C": 2.013}, "bond_order": 0.81, "relaxed_force_constant_N_per_m": 188, "ligand's_intrinsic_charge_e": -0.24}], "angles_degrees": {"C–Ga–C": [118, 120]}, "distance_between_the_centres_Å": 5.055, "bond_order_between_the_centres": 0.0, "centre's_charge_e": {"intrinsic": 0.72, "Bader": 1.24}, "dipole_moment_D": 0.0, "highest_filled_level_eV": -6.32, "orbital_gap_eV": 5.81, "zero_point_energy_kJ_per_mol": 1906.5, "entropy_at_298_K_J_per_mol_K": 948, "strongest_harmonic_infrared_bands_[cm⁻¹,km/mol]": [[2979, 334], [2997, 1016], [3029, 109], [3068, 160], [3082, 234]], "atoms_Å": "Ga 0.000 0.000 0.000; C -1.475 -3.744 4.139; C -0.580 -2.607 3.642; C 0.865 -3.087 3.676; C -0.942 -2.282 2.198; H -2.536 -3.491 4.104; H -1.235 -4.032 5.167; H -1.333 -4.637 3.515; H 1.189 -3.363 4.681; H 1.559 -2.333 3.299; H 0.981 -3.978 3.043; H -0.253 -1.522 1.804; H -1.961 -1.913 2.086; H -0.833 -3.168 1.558; C -2.733 -0.741 -0.821; C -1.341 -0.528 -1.405; C -0.945 -1.784 -2.170; C -1.382 0.647 -2.384; H -3.446 -0.965 -1.627; H -2.761 -1.585 -0.127; H -3.106 0.138 -0.295; H -1.683 -1.990 -2.958; H -0.908 -2.664 -1.523; H 0.027 -1.686 -2.658; H -0.413 0.824 -2.860; H -2.102 0.444 -3.188; H -1.693 1.579 -1.905; C 1.975 -2.196 -0.245; C 1.898 -0.680 -0.106; C 2.769 -0.269 1.074; C 2.459 -0.034 -1.376; H 1.601 -2.709 0.644; H 1.415 -2.568 -1.104; H 3.021 -2.505 -0.379; H 2.805 0.812 1.218; H 3.802 -0.607 0.912; H 2.431 -0.719 2.011; H 1.902 -0.325 -2.270; H 3.501 -0.347 -1.530; H 2.459 1.059 -1.322; Ga -0.953 -1.032 4.855; C 0.506 2.715 0.714; C -0.386 1.575 1.209; C -1.832 2.047 1.169; C -0.027 1.255 2.655; H 1.568 2.468 0.753; H 0.269 3.000 -0.316; H 0.357 3.609 1.335; H -2.154 2.320 0.163; H -2.524 1.290 1.544; H -1.956 2.938 1.801; H -0.714 0.493 3.048; H 0.993 0.891 2.771; H -0.143 2.141 3.293; C 1.789 -0.302 5.658; C 0.400 -0.509 6.251; C 0.013 0.749 7.018; C 0.442 -1.684 7.230; H 2.507 -0.081 6.460; H 1.815 0.542 4.964; H 2.155 -1.182 5.130; H 0.757 0.953 7.801; H -0.025 1.628 6.371; H -0.956 0.655 7.512; H -0.525 -1.856 7.713; H 1.168 -1.483 8.030; H 0.746 -2.617 6.749; C -3.727 -0.753 3.799; C -2.849 -0.347 4.975; C -3.403 -0.993 6.248; C -2.920 1.169 5.117; H -3.767 -1.834 3.653; H -3.394 -0.302 2.862; H -4.758 -0.413 3.969; H -2.839 -0.705 7.139; H -4.443 -0.679 6.409; H -3.405 -2.086 6.192; H -2.552 1.682 4.226; H -3.965 1.480 5.259; H -2.354 1.539 5.972"}}, {"species": "Ga(tBu)3", "name": "tris(tert-butyl)gallium", "formula": "C12H27Ga", "spin": "singlet", "starts_relaxed": {"by the learned potential": 32, "by DFT, until clearly higher": 2}, "in_PBE0-D3(BJ)": {"bonds_to_the_centre": [{"ligand": "tBu", "count": 3, "distances_Å": {"Ga–C": 2.016}, "bond_order": 0.81, "relaxed_force_constant_N_per_m": 185, "ligand's_intrinsic_charge_e": -0.25}], "angles_degrees": {"C–Ga–C": [120]}, "centre's_charge_e": {"intrinsic": 0.76, "Bader": 1.24}, "dipole_moment_D": 0.1, "highest_filled_level_eV": -6.3, "orbital_gap_eV": 5.49, "zero_point_energy_kJ_per_mol": 951.9, "entropy_at_298_K_J_per_mol_K": 569, "strongest_harmonic_infrared_bands_[cm⁻¹,km/mol]": [[2995, 606], [3069, 145], [3079, 127], [3102, 68], [3117, 74]], "atoms_Å": "Ga 0.000 0.000 0.000; C 0.503 -1.222 2.508; C 0.901 0.075 1.802; C 0.462 1.251 2.665; C 2.419 0.127 1.663; H 0.977 -1.274 3.498; H -0.578 -1.290 2.669; H 0.814 -2.112 1.956; H 0.759 2.210 2.235; H -0.618 1.277 2.823; H 0.932 1.182 3.656; H 2.754 1.038 1.157; H 2.887 0.124 2.658; H 2.819 -0.725 1.114; C -0.596 -2.459 -1.276; C 0.531 -1.425 -1.323; C 1.842 -2.122 -0.985; C 0.639 -0.862 -2.736; H -1.567 -2.032 -1.538; H -0.690 -2.923 -0.290; H -0.396 -3.269 -1.992; H 2.027 -2.935 -1.701; H 2.695 -1.442 -1.044; H 1.838 -2.566 0.012; H -0.291 -0.409 -3.079; H 0.889 -1.668 -3.441; H 1.429 -0.111 -2.819; C -1.399 2.582 -0.014; C -1.646 1.112 -0.340; C -2.170 1.021 -1.767; C -2.713 0.557 0.606; H -2.321 3.159 -0.166; H -1.087 2.734 1.019; H -0.636 3.022 -0.663; H -3.107 1.588 -1.857; H -1.469 1.445 -2.490; H -2.385 -0.005 -2.072; H -2.414 0.617 1.655; H -2.955 -0.488 0.387; H -3.645 1.129 0.503"}}], "notes_on_the_results": {"remarks": ["The lowest dimer found is a loose pair, with no bonded bridge."]}, "run_times": ["search over shapes, conformers and spins, with the learned potential OrbMol-v2, 2 runs (40 to 80 atoms): 308 to 2,976 s each on 4 vCPUs (AMD EPYC).", "PBE0-D3(BJ) relaxations and vibrations, in the DFT code (80 atoms): 148 s on one H200.", "single points in four functionals, with PBE0's charges and bond orders, in the DFT code (80 atoms): 58 s on one H200.", "PBE0-D3(BJ) relaxations and vibrations, in the DFT code (40 atoms): 389 s on 16 vCPUs (AMD EPYC).", "single points in four functionals, with PBE0's charges and bond orders, in the DFT code (40 atoms): 229 s on 16 vCPUs (AMD EPYC)."]}